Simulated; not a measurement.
{"formula": "Ba2Ir3Sn5", "space_group": "Ibam", "property": "Bader charges", "method": {"name": "r²SCAN, with Bader's analysis of the density", "program": "our DFT code", "known_error": "In our tests on over 100 crystals, our DFT code's and VASP's mean charges of an element differed by 0.01 e in the median, and by about 0.3 e at most, in perchlorates, where our DFT code's match a calculation with all the electrons."}, "notes": ["Sites are numbered by element in the order of the structure's list, and are given only where an element's atoms differ by 0.05 e or more.", "A Bader charge is not an oxidation state: in a salt it's usually smaller, and in an alloy it also counts how the atoms share the space.", "Our own script averages the atoms' charges, and gives any maximum of the density on a bond between two like atoms of a non-metal or metalloid to those atoms.", "Electrons between the atoms, as in an electride, count as an atom's unless the density has a maximum there.", "The values leave out spin–orbit coupling."], "structure": {"cell": {"a": 11.171, "b": 13.365, "c": 6.528}, "sites": [["Ba", "8j", 0.2344, 0.3622, 0], ["Ir", "4a", 0, 0, 0.25], ["Ir", "8j", 0.1092, 0.6345, 0], ["Sn", "4b", 0.5, 0, 0.25], ["Sn", "8g", 0, 0.2343, 0.25], ["Sn", "8j", 0.157, 0.094, 0]], "relaxed_in": "r²SCAN", "starting_structure": "a calculated one from the Alexandria database"}, "values": {"mean_charges_e": {"Ba": 1.24, "Ir": -1.23, "Sn": 0.24}, "charges_of_unlike_sites_e": {"Ir1": -1.03, "Ir2": -1.34, "Sn1": 0.51, "Sn2": 0.15, "Sn3": 0.21}, "mean_basin_volumes_Å3": {"Ba": 25.0, "Ir": 26.5, "Sn": 22.8}}, "ground_state": {"method": "r²SCAN", "program": "our DFT code", "energy_above_hull_meV_per_atom": 45, "magnetic_order": "none"}, "run_times": {"this_property": ["Our DFT code, r²SCAN single point with Bader charges (20 atoms, 256 k-points): 42 s on 16 vCPUs (AMD EPYC)."]}}